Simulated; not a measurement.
{"material": "amorphous SiO₂/largely crystalline HfO₂ with an oxide layer of 50% La and 50% Sr", "family": "dipole layers between amorphous silica and largely crystalline hafnia", "design": {"dopant": "La", "codopant": "Sr", "share": 50}, "added_cations_1e14_per_cm2": {"La": 3.63, "Sr": 3.63}, "method": "Learned potentials made this structure. NEP89 quenched the two films, and PET-MAD relaxed them, and then, with every mass set to 25 u, melted the middle of the stack at 5000 K, held it at 3200 K for 4.5 ps, cooled it to 1400 K in 9 ps and then to 100 K, and relaxed it. r²SCAN at 500 eV (PAW, Γ point, dipole correction) then relaxed it for up to 12 steps, towards 0.12 eV/Å. Atoms tagged 0 stayed where the potentials put them, and those tagged 2 moved as one body. The undoped stacks' and crystalline oxides' values were calculated beforehand in the DFT code, with the same PAW files. A threshold shift is the vacuum step of a blank, which is the same stack with a layer of HfO₂, less this stack's.", "check_against_measurements": "This method missed its check: for six elements, differences between mean shifts were 0.32 V off, where 0.25 was allowed and predicting no change gives 0.44. That supports a large change's direction, and not its size. The other quantities are unchecked. Measured with Sr alone, in other stacks: the most negative of five caps of unknown dose (Kirsch et al., Applied Physics Letters, 2008), whose shifts were 0.25 to 0.6 V in size (Sivasubramani et al., VLSI Symposium 2007).", "limits": "There is no silicon channel, gate metal or fixed charge, and the layer was put at the interface by hand. The potentials have no explicit long-range electrostatics. PET-MAD's energies favour large dipoles more than r²SCAN's do, so it probably exaggerates differences between layers. The slab's free faces can set its gap. The melt's height is fixed by an assumed volume for each oxide, which the added thickness mostly repeats.", "note": "This is one small glass. Its step scatters from glass to glass by 0.6 to 1.2 V, depending on the layer, so only the mean of many is a prediction. A state's shares are as the DFT code divides it among the atoms, and another division would give other shares.", "zero_of_the_shifts": "The blank only adds HfO₂ to HfO₂, which should shift nothing, yet its vacuum step lies 0.26 ± 0.05 V from that of the stack with no layer, for an unknown cause. So the zero of these shifts is unsure by about that much, and those from the blank were mostly more negative than the measured ones.", "threshold_shift_of_all_cells_V": {"mean": -0.976, "standard_error": 0.083, "cells": 127, "mean_from_the_stack_with_no_layer": -0.716}, "r2SCAN": {"vacuum_step_hafnia_less_silica_eV": -0.566, "slab_gap_eV": 4.034, "highest_filled_state_shares": {"O": 0.95, "Si": 0.0, "Hf": 0.04, "Sr": 0.0, "La": 0.01}, "lowest_empty_state_shares": {"O": 0.04, "Si": 0.0, "Hf": 0.0, "Sr": 0.0, "La": 0.95}, "threshold_shift_V": -1.053, "largest_force_left_eV_per_angstrom": 0.761, "dopants": {"La": {"effective_coordination_number": 5.26, "oxygen_bond_angstrom": 2.45, "share_of_its_oxygens_on_Si": 0.55, "share_of_its_oxygens_on_Hf": 0.5}, "Sr": {"effective_coordination_number": 5.75, "oxygen_bond_angstrom": 2.55, "share_of_its_oxygens_on_Si": 0.62, "share_of_its_oxygens_on_Hf": 0.5}}, "Si_O_Si_bridges": 40, "oxygens_on_one_Si": 16, "O_O_bonds": 0}, "structure_from_the_learned_potentials": {"cell_angstrom": [10.5, 10.5, 30.0], "elements": "O O O O O O Si Si O Si Si O Si Si O O O Si O O O O O Si O Si O O O O O O Si O O Si Si Si O Si O O O O Si O O O Si O O Si Si Si O Si O O O Si O Si O O O Si O O O Si O O O Hf O Hf O O Hf O O O O O Hf Hf O O O O O O Hf O Hf O O O O Hf O O O O O O Hf Hf Hf Hf O O Hf O O O Hf Hf O O O Hf O O O Hf Hf Hf O Hf O O O Hf Hf O O Hf O O O O O Hf O O Sr O La O O La O O Sr O La Sr Sr La O O", "tags": "010010110101110000001111100001100101110110010101000011100010001111111111211221122212122212112112111122211112121122222122212122222121121112112111111111111111111111", "positions_angstrom": [[6.141, 8.973, 7.694], [10.427, 3.409, 12.127], [9.391, 1.949, 9.454], [10.166, 5.298, 6.648], [0.894, 7.842, 10.34], [6.963, 2.756, 8.807], [8.339, 3.203, 9.591], [1.283, 5.005, 17.131], [1.742, 6.793, 5.876], [4.877, 8.651, 10.672], [8.683, 5.002, 7.254], [4.992, 0.321, 14.311], [8.817, 3.539, 12.598], [6.034, 7.048, 14.271], [5.403, 3.307, 6.849], [3.148, 7.397, 8.053], [1.824, 9.548, 8.377], [3.17, 6.574, 6.648], [3.683, 3.306, 8.827], [4.172, 9.455, 9.443], [2.637, 9.681, 13.771], [8.504, 2.163, 13.402], [0.157, 8.542, 12.878], [3.24, 3.427, 10.411], [4.39, 7.078, 10.65], [0.199, 6.823, 6.398], [8.494, 9.266, 6.97], [4.538, 7.1, 5.92], [6.724, 8.22, 5.399], [3.087, 2.171, 11.376], [0.027, 3.238, 14.994], [7.877, 6.436, 7.033], [0.592, 8.653, 8.964], [1.92, 4.39, 10.655], [10.077, 9.801, 9.448], [9.059, 0.419, 9.958], [10.494, 7.512, 11.661], [4.224, 9.522, 13.659], [7.638, 0.006, 9.208], [7.311, 7.27, 11.398], [6.992, 7.473, 12.99], [3.407, 5.007, 6.9], [8.854, 4.558, 8.828], [2.251, 5.269, 18.44], [5.357, 8.448, 6.337], [8.507, 4.784, 13.552], [4.016, 9.436, 6.679], [4.595, 10.306, 18.817], [8.147, 7.855, 6.188], [7.968, 3.675, 6.569], [6.979, 1.038, 6.861], [7.304, 10.127, 7.682], [1.598, 3.453, 14.716], [5.194, 5.697, 10.306], [6.517, 8.498, 10.665], [4.506, 4.257, 7.815], [0.11, 7.644, 7.8], [5.345, 5.358, 8.729], [8.888, 7.498, 11.222], [3.329, 9.028, 8.128], [9.567, 7.525, 5.42], [6.842, 2.643, 7.197], [8.028, 3.485, 11.156], [7.536, 0.277, 15.139], [4.544, 9.431, 12.047], [6.109, 1.076, 15.272], [4.48, 4.418, 11.026], [6.959, 7.138, 15.602], [6.701, 5.88, 10.884], [1.064, 4.569, 12.018], [0.396, 6.016, 12.097], [1.969, 4.388, 13.391], [10.295, 3.59, 24.599], [10.382, 9.13, 18.938], [1.476, 10.382, 18.845], [10.293, 10.281, 23.074], [5.044, 9.163, 22.787], [6.829, 5.44, 21.04], [5.272, 6.753, 20.387], [5.043, 6.441, 22.587], [5.044, 3.911, 22.777], [6.792, 3.592, 24.597], [1.483, 7.738, 18.674], [8.543, 9.166, 22.781], [5.009, 0.822, 20.436], [6.793, 5.03, 23.068], [10.296, 6.397, 24.539], [10.291, 1.148, 24.551], [2.522, 2.345, 19.332], [1.543, 9.161, 22.782], [10.196, 7.692, 20.397], [3.128, 5.08, 20.928], [1.543, 7.689, 24.171], [4.876, 8.224, 14.382], [9.149, 1.679, 15.179], [8.544, 3.916, 22.785], [8.677, 5.648, 18.775], [5.103, 5.373, 19.056], [4.442, 3.438, 17.438], [3.265, 8.811, 18.512], [5.051, 1.19, 22.59], [8.544, 6.443, 22.585], [3.29, 8.837, 24.601], [6.81, 0.159, 20.944], [3.21, 0.123, 21.036], [3.379, 7.662, 20.399], [3.766, 3.898, 19.357], [1.544, 2.442, 24.176], [8.428, 6.643, 20.465], [5.043, 7.69, 24.174], [7.936, 2.704, 19.325], [6.06, 2.623, 14.938], [10.296, 5.028, 23.068], [3.294, 6.394, 24.543], [1.548, 6.438, 22.585], [10.292, 8.838, 24.598], [3.293, 10.275, 23.073], [6.489, 2.861, 17.701], [6.793, 6.398, 24.542], [6.794, 8.839, 24.6], [8.545, 1.196, 22.59], [1.467, 1.106, 20.457], [1.545, 3.909, 22.781], [10.425, 0.226, 14.629], [3.295, 3.588, 24.598], [3.294, 5.027, 23.068], [8.543, 7.693, 24.17], [5.045, 2.444, 24.172], [3.296, 1.146, 24.542], [8.611, 1.048, 20.4], [1.54, 1.189, 22.593], [6.915, 7.832, 19.944], [2.389, 2.075, 14.48], [6.794, 10.281, 23.075], [9.583, 3.939, 19.317], [8.664, 10.306, 18.9], [6.748, 4.674, 16.982], [8.544, 2.443, 24.176], [5.81, 0.997, 16.882], [0.147, 3.972, 17.661], [6.798, 1.148, 24.55], [9.271, 0.385, 11.534], [5.242, 5.658, 14.223], [1.626, 6.542, 20.328], [2.744, 9.322, 16.655], [2.253, 4.21, 16.029], [8.417, 9.597, 13.232], [10.295, 10.375, 20.94], [8.663, 5.165, 15.886], [9.817, 8.747, 17.088], [4.801, 7.692, 17.998], [4.783, 5.725, 16.711], [8.314, 2.642, 16.686], [5.34, 2.591, 19.678], [6.915, 9.08, 17.594], [10.31, 2.328, 20.331], [1.243, 0.668, 12.704], [4.556, 3.421, 13.34], [3.166, 1.304, 16.967], [0.961, 8.53, 15.534], [10.371, 5.13, 20.814], [0.568, 6.164, 16.278]]}, "structure_after_r2SCAN": {"cell_angstrom": [10.5, 10.5, 30.0], "elements": "O O O O O O Si Si O Si Si O Si Si O O O Si O O O O O Si O Si O O O O O O Si O O Si Si Si O Si O O O O Si O O O Si O O Si Si Si O Si O O O Si O Si O O O Si O O O Si O O O Hf O Hf O O Hf O O O O O Hf Hf O O O O O O Hf O Hf O O O O Hf O O O O O O Hf Hf Hf Hf O O Hf O O O Hf Hf O O O Hf O O O Hf Hf Hf O Hf O O O Hf Hf O O Hf O O O O O Hf O O Sr O La O O La O O Sr O La Sr Sr La O O", "tags": "010010110101110000001111100001100101110110010101000011100010001111111111211221122212122212112112111122211112121122222122212122222121121112112111111111111111111111", "positions_angstrom": [[6.141, 8.973, 7.694], [10.376, 3.402, 11.995], [9.391, 1.949, 9.454], [10.166, 5.298, 6.648], [0.879, 7.855, 10.345], [6.963, 2.756, 8.807], [8.333, 3.2, 9.596], [1.116, 4.789, 16.871], [1.742, 6.793, 5.876], [4.844, 8.647, 10.669], [8.683, 5.002, 7.254], [5.108, 0.09, 14.266], [8.799, 3.549, 12.576], [5.795, 6.999, 14.153], [5.403, 3.307, 6.849], [3.148, 7.397, 8.053], [1.824, 9.548, 8.377], [3.17, 6.574, 6.648], [3.683, 3.306, 8.827], [4.172, 9.455, 9.443], [2.577, 9.814, 13.835], [8.493, 2.176, 13.386], [0.101, 8.45, 12.903], [3.198, 3.44, 10.378], [4.361, 7.077, 10.638], [0.199, 6.823, 6.398], [8.494, 9.266, 6.97], [4.538, 7.1, 5.92], [6.724, 8.22, 5.399], [3.027, 2.179, 11.326], [0.22, 3.021, 14.7], [7.877, 6.436, 7.033], [0.592, 8.653, 8.964], [1.857, 4.385, 10.481], [10.077, 9.801, 9.448], [9.059, 0.418, 9.961], [10.443, 7.488, 11.637], [4.107, 9.489, 13.569], [7.638, 0.006, 9.208], [7.267, 7.284, 11.426], [6.924, 7.479, 13.021], [3.407, 5.007, 6.9], [8.854, 4.558, 8.828], [2.062, 5.162, 18.15], [5.357, 8.448, 6.337], [8.513, 4.799, 13.518], [4.016, 9.436, 6.679], [4.239, 10.076, 18.444], [8.147, 7.855, 6.188], [7.968, 3.675, 6.569], [6.979, 1.038, 6.861], [7.304, 10.127, 7.682], [1.741, 3.467, 14.482], [5.168, 5.696, 10.307], [6.478, 8.525, 10.707], [4.506, 4.257, 7.815], [0.11, 7.644, 7.8], [5.345, 5.358, 8.729], [8.838, 7.519, 11.211], [3.329, 9.028, 8.128], [9.567, 7.525, 5.42], [6.842, 2.643, 7.197], [7.97, 3.475, 11.146], [7.645, 0.275, 15.134], [4.395, 9.489, 11.964], [6.162, 0.907, 15.237], [4.426, 4.43, 11.009], [6.494, 7.241, 15.603], [6.668, 5.894, 10.892], [1.015, 4.552, 11.852], [0.323, 5.976, 11.979], [2.011, 4.375, 13.136], [9.848, 3.124, 24.21], [9.925, 8.751, 18.667], [0.998, 10.089, 18.42], [9.846, 9.815, 22.684], [4.597, 8.696, 22.397], [6.428, 5.011, 20.653], [4.958, 6.434, 20.044], [4.596, 5.974, 22.198], [4.597, 3.445, 22.388], [6.344, 3.125, 24.207], [1.1, 7.506, 18.486], [8.096, 8.7, 22.392], [4.482, 0.643, 20.052], [6.346, 4.563, 22.678], [9.849, 5.931, 24.15], [9.844, 0.681, 24.161], [2.518, 1.795, 19.318], [1.095, 8.695, 22.393], [9.756, 7.28, 20.091], [2.628, 4.597, 20.581], [1.096, 7.222, 23.782], [4.48, 7.993, 14.1], [9.18, 1.756, 15.173], [8.097, 3.45, 22.396], [8.476, 5.258, 18.284], [4.757, 4.982, 18.781], [4.073, 3.144, 17.095], [2.851, 8.576, 18.591], [4.604, 0.724, 22.2], [8.096, 5.977, 22.195], [2.843, 8.371, 24.212], [6.315, -0.131, 20.483], [2.767, -0.505, 20.567], [2.95, 7.205, 20.232], [3.389, 3.564, 19.014], [1.096, 1.976, 23.786], [8.107, 6.084, 20.091], [4.596, 7.224, 23.784], [7.555, 2.407, 19.034], [6.091, 2.475, 15.0], [9.848, 4.561, 22.678], [2.847, 5.928, 24.154], [1.101, 5.972, 22.196], [9.845, 8.372, 24.209], [2.846, 9.809, 22.684], [6.146, 2.804, 17.442], [6.346, 5.931, 24.153], [6.347, 8.373, 24.21], [8.097, 0.73, 22.201], [1.038, 0.703, 20.093], [1.098, 3.443, 22.392], [10.41, 0.232, 14.658], [2.848, 3.122, 24.209], [2.847, 4.561, 22.679], [8.095, 7.227, 23.78], [4.598, 1.977, 23.783], [2.849, 0.68, 24.153], [8.154, 0.737, 20.04], [1.092, 0.723, 22.203], [6.678, 7.418, 19.662], [2.652, 2.157, 14.326], [6.347, 9.815, 22.685], [9.287, 3.448, 18.67], [8.322, 10.073, 18.503], [6.348, 4.616, 16.692], [8.097, 1.977, 23.787], [5.749, 0.8, 16.803], [0.355, 3.497, 17.42], [6.351, 0.682, 24.161], [9.278, 0.386, 11.535], [5.22, 5.513, 14.036], [1.21, 6.145, 20.024], [2.62, 8.786, 16.566], [2.241, 4.435, 15.697], [8.418, 9.594, 13.244], [9.859, 9.979, 20.574], [8.305, 5.483, 15.85], [9.397, 8.239, 16.814], [4.463, 7.411, 18.173], [4.369, 5.667, 16.546], [8.39, 2.828, 16.694], [5.06, 2.386, 19.332], [6.376, 8.934, 17.604], [9.965, 1.927, 19.829], [1.186, 0.79, 12.728], [4.718, 3.276, 13.236], [3.067, 0.846, 16.565], [0.761, 8.336, 15.479], [9.906, 4.669, 20.395], [0.229, 5.894, 16.146]]}, "run_times": ["melt and quench of 2 cells with the learned potential PET-MAD, 64 runs (162 atoms): 2,197 to 5,242 s each on 4 vCPUs (AMD EPYC, Intel Xeon).", "r²SCAN relaxation, 128 runs (162 atoms): 117 to 1,333 s each on 16 vCPUs (AMD EPYC, Intel Xeon).", "HSE06 single point, 4 runs (162 atoms): 443 to 691 s each on 16 vCPUs (AMD EPYC)."]}